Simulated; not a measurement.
{"formula": "Nb7B4C4", "space_group": "Immm", "property": "Bader charges", "method": {"name": "r²SCAN, with Bader's analysis of the density", "program": "our DFT code", "known_error": "In our tests on over 100 crystals, our DFT code's and VASP's mean charges of an element differed by 0.01 e in the median, and by about 0.3 e at most, in perchlorates, where our DFT code's match a calculation with all the electrons."}, "notes": ["Sites are numbered by element in the order of the structure's list, and are given only where an element's atoms differ by 0.05 e or more.", "A Bader charge is not an oxidation state: in a salt it's usually smaller, and in an alloy it also counts how the atoms share the space.", "Our own script averages the atoms' charges, and gives any maximum of the density on a bond between two like atoms of a non-metal or metalloid to those atoms.", "Electrons between the atoms, as in an electride, count as an atom's unless the density has a maximum there."], "structure": {"cell": {"a": 3.15, "b": 3.224, "c": 32.28}, "sites": [["Nb", "2a", 0, 0, 0], ["Nb", "4j", 0.5, 0, 0.0815], ["Nb", "4j", 0.5, 0, 0.2142], ["Nb", "4j", 0.5, 0, 0.3529], ["B", "4i", 0, 0, 0.4717], ["B", "4j", 0.5, 0, 0.4423], ["C", "4j", 0.5, 0, 0.1473], ["C", "4j", 0.5, 0, 0.2849]], "relaxed_in": "r²SCAN", "starting_structure": "a measured one from the Crystallography Open Database"}, "values": {"mean_charges_e": {"Nb": 1.57, "B": -0.89, "C": -1.86}, "charges_of_unlike_sites_e": {"Nb1": 1.44, "Nb2": 1.27, "Nb3": 1.87, "Nb4": 1.64, "B1": -0.8, "B2": -0.99, "C1": -1.9, "C2": -1.82}, "mean_basin_volumes_Å3": {"Nb": 11.6, "B": 9.1, "C": 11.6}}, "ground_state": {"method": "r²SCAN", "program": "our DFT code", "energy_above_hull_meV_per_atom": 0, "magnetic_order": "none"}, "run_times": {"this_property": ["Our DFT code, r²SCAN single point with Bader charges (15 atoms, 512 k-points): 13 s on 16 vCPUs (AMD EPYC)."]}}